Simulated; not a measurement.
{"material": "amorphous Sn₆₉Ga₁₄Si₁₁In₆ oxide", "family": "amorphous oxide semiconductors", "design": {"base": "Sn", "second": "In", "second_percent": 6, "third": "Si", "third_percent": 11, "fourth": "Ga", "fourth_percent": 14}, "nominal_atomic_percent": {"Ga": 4.83, "In": 2.07, "O": 65.52, "Si": 3.79, "Sn": 23.79}, "method": "One cell of this glass, which learned potentials quenched from the melt and DFT then relaxed. One cell's values scatter about the glass's. Springs kept the hot anions from pairing. So fast a quench leaves more disorder than a real glass has, and the composition may really crystallise or unmix. VASP then calculated the cells in r²SCAN+rVV10 at one k-point, without spin. A cell counts as relaxed if no force is over 0.15 eV/Å. A learned potential proposes how the ions follow a strain or a field, and directions in which it slides are pinned. That can leave one cell's modulus a fifth too high. The moduli are Voigt's averages, an upper bound. Neighbours are counted within 1.32 times the cation's usual distance to its three nearest anions, and their means are over the cations. The mean bond length averages each kind of bond's median. The formation energy is from the elements' crystals and molecules, whose runs had their own cutoff and k-meshes, with no correction. The electrons' responses are plain r²SCAN's. ε∞ is from our DFT code, by perturbation theory on a 3×3×3 mesh, with the cells as VASP had relaxed them. The ions' part of κ is VASP's, with Born charges from a finite field at one k-point. The spectrum is VASP's, of independent electrons on a 3×3×3 mesh, with the empty bands raised by HSE06's shift. Tauc's line is fitted where α is 30,000 to 200,000 per cm, and no gap is given where it ends well below the cells' lowest transitions. The index is at 633 nm, from our DFT code's ε∞, with that spectrum's dispersion.", "check_against_measurements": {"summary": "Against measurements on dense films and bulk glasses of oxides and oxynitrides, this method's mean error, and its root-mean-square error in a change, were: density 1% low and 5% (45 cases); Young's modulus 18% low and 21% (29 cases); index 1% high and 3% (34 cases); dielectric constant κ 3% low and 37% (76 cases); Tauc gap 13% low and 23% (31 cases, and 1 with no value). Over amorphous materials of all sorts, they were 1% high and 2% for 50 bond lengths, and 1% high and 13% for 53 coordination numbers. No formation energy or thermal conductivity was compared. Those cases had ε∞ from VASP's finite field at one k-point, so the index and κ with our DFT code's ε∞ haven't been compared with measurements.", "properties": {"density": {"bar": "met", "least_change_taken_as_resolved": "12%"}, "Young's modulus": {"bar": "missed, with an error in a change of 21% (23% among films), against a bar of 11% and 64% for predicting no change", "least_change_taken_as_resolved": "26%"}, "refractive index": {"bar": "missed, with an error in a change of 4.1% among films, against a bar of 3.5% and 19% for predicting no change", "least_change_taken_as_resolved": "7%"}, "dielectric constant κ": {"bar": "missed, with an error in a change of 37% (45% among films), against a bar of 15% and 90% for predicting no change", "least_change_taken_as_resolved": "57%"}, "mean bond length": {"bar": "missed, with an error in a change of 2.7% among films, against a bar of 2% and 22% for predicting no change", "least_change_taken_as_resolved": "4%"}, "mean coordination number": {"bar": "missed, with an error in a change of 13% (15% among films), against a bar of 10% and 69% for predicting no change", "least_change_taken_as_resolved": "17%"}}}, "atoms_in_the_cell": {"Ga": 4, "In": 2, "O": 63, "Si": 4, "Sn": 23}, "density_g_per_cm3": 6.057, "youngs_modulus_gpa": 129.424, "mean_coordination": 5.545, "mean_bond_length_angstrom": 2.024, "formation_energy_ev_per_atom": -1.911, "static_dielectric_constant": 12.789, "refractive_index": 2.047, "bulk_modulus_gpa": 116.345, "shear_modulus_gpa": 49.226, "electronic_dielectric_constant": 4.014, "hse06_gap_between_levels_at_gamma_ev": 2.428, "failures": [], "structure_from_the_learned_potential": {"cubic_cell_side_angstrom": 10.624, "positions_angstrom": {"Ga": [[0.381, 1.061, 7.96], [3.603, 7.242, 9.563], [7.448, 6.882, 2.762], [6.565, 2.619, 8.475]], "In": [[10.267, 6.53, 3.084], [6.232, 1.611, 3.285]], "O": [[3.701, 6.428, 0.894], [1.904, 0.863, 6.774], [10.143, 8.742, 10.598], [3.991, 10.248, 5.737], [10.208, 2.496, 6.759], [7.629, 0.349, 2.199], [4.366, 10.464, 8.398], [8.177, 6.648, 9.472], [1.625, 8.641, 5.857], [1.983, 9.805, 1.723], [3.486, 5.127, 3.306], [6.777, 10.58, 4.748], [2.546, 2.482, 3.431], [5.716, 8.873, 2.094], [1.217, 5.11, 7.605], [10.315, 4.882, 9.842], [8.067, 8.601, 2.331], [8.403, 3.104, 0.739], [5.117, 3.452, 7.325], [3.301, 5.978, 6.121], [5.007, 2.182, 4.974], [10.453, 8.634, 3.556], [5.371, 2.866, 1.802], [5.388, 7.882, 9.354], [7.967, 2.831, 3.542], [3.662, 8.094, 3.822], [10.205, 0.672, 2.621], [1.318, 4.947, 1.383], [7.26, 2.774, 6.23], [7.87, 3.959, 8.784], [4.471, 0.269, 3.131], [7.621, 9.268, 10.419], [6.022, 7.683, 4.953], [9.212, 4.878, 6.284], [0.672, 2.39, 1.169], [0.937, 5.987, 4.712], [8.577, 8.857, 5.442], [3.482, 3.753, 0.554], [9.628, 10.349, 7.917], [10.493, 3.532, 3.752], [8.774, 5.97, 1.723], [2.612, 3.362, 5.81], [5.821, 0.001, 0.405], [3.365, 1.21, 0.824], [8.491, 6.383, 4.214], [2.527, 7.892, 8.097], [6.318, 5.228, 0.114], [5.776, 4.664, 4.969], [6.992, 0.84, 8.08], [1.849, 0.149, 4.093], [1.513, 7.263, 2.342], [1.479, 10.375, 8.955], [6.723, 6.154, 6.992], [1.675, 6.998, 10.319], [2.561, 3.139, 8.892], [3.393, 8.931, 10.464], [7.407, 8.889, 7.795], [9.938, 7.341, 7.385], [5.827, 6.107, 2.784], [5.376, 2.362, 9.818], [4.248, 5.625, 8.802], [9.14, 0.837, 5.131], [0.03, 2.445, 9.172]], "Si": [[7.05, 9.648, 1.326], [4.439, 2.419, 0.455], [2.085, 6.35, 1.142], [5.789, 3.346, 5.832]], "Sn": [[8.309, 6.903, 6.122], [6.267, 6.161, 8.875], [9.942, 4.064, 8.011], [1.397, 9.067, 10.429], [3.223, 4.386, 7.526], [5.208, 9.384, 4.346], [4.841, 4.906, 1.574], [1.632, 1.092, 2.311], [3.084, 1.408, 5.185], [9.457, 2.475, 2.193], [4.647, 6.259, 4.588], [4.149, 9.974, 1.328], [8.411, 4.941, 0.029], [8.929, 9.976, 3.693], [8.065, 10.498, 6.585], [6.055, 9.844, 9.095], [9.036, 3.034, 5.247], [1.321, 3.621, 10.351], [1.78, 8.78, 3.835], [1.324, 6.86, 6.677], [1.847, 4.254, 4.141], [9.051, 8.505, 8.99], [2.815, 9.792, 7.413]]}}, "structure_relaxed_by_dft": {"cubic_cell_side_angstrom": 10.612, "positions_angstrom": {"Ga": [[0.375, 1.066, 7.956], [3.601, 7.228, 9.555], [7.443, 6.88, 2.749], [6.559, 2.618, 8.464]], "In": [[10.26, 6.514, 3.093], [6.229, 1.609, 3.293]], "O": [[3.7, 6.412, 0.885], [1.891, 0.869, 6.765], [10.127, 8.733, 10.586], [3.967, 10.232, 5.73], [10.195, 2.497, 6.749], [7.621, 0.353, 2.202], [4.37, 10.445, 8.364], [8.167, 6.654, 9.457], [1.615, 8.636, 5.846], [1.969, 9.783, 1.724], [3.484, 5.123, 3.298], [6.752, 10.583, 4.772], [2.546, 2.48, 3.416], [5.725, 8.852, 2.095], [1.212, 5.106, 7.597], [10.309, 4.895, 9.831], [8.073, 8.6, 2.317], [8.412, 3.11, 0.725], [5.104, 3.441, 7.322], [3.303, 5.983, 6.121], [4.985, 2.177, 4.971], [10.448, 8.619, 3.546], [5.365, 2.859, 1.808], [5.393, 7.873, 9.347], [7.957, 2.846, 3.531], [3.668, 8.085, 3.823], [10.204, 0.674, 2.607], [1.318, 4.931, 1.398], [7.249, 2.759, 6.223], [7.862, 3.96, 8.774], [4.47, 0.26, 3.132], [7.628, 9.279, 10.396], [6.025, 7.671, 4.972], [9.193, 4.882, 6.275], [0.678, 2.387, 1.16], [0.94, 5.975, 4.716], [8.57, 8.855, 5.422], [3.47, 3.737, 0.56], [9.611, 10.335, 7.896], [10.486, 3.539, 3.745], [8.777, 5.961, 1.718], [2.596, 3.362, 5.798], [5.807, 10.598, 0.408], [3.36, 1.191, 0.833], [8.48, 6.375, 4.21], [2.519, 7.882, 8.088], [6.313, 5.223, 0.122], [5.766, 4.652, 4.962], [6.983, 0.836, 8.071], [1.848, 0.154, 4.083], [1.527, 7.249, 2.354], [1.472, 10.359, 8.952], [6.701, 6.128, 6.985], [1.665, 6.982, 10.311], [2.555, 3.133, 8.878], [3.39, 8.921, 10.453], [7.392, 8.873, 7.765], [9.924, 7.337, 7.373], [5.822, 6.101, 2.785], [5.371, 2.344, 9.812], [4.24, 5.609, 8.795], [9.134, 0.845, 5.109], [0.024, 2.448, 9.171]], "Si": [[7.054, 9.639, 1.319], [4.432, 2.404, 0.461], [2.082, 6.338, 1.148], [5.777, 3.335, 5.83]], "Sn": [[8.274, 6.911, 6.11], [6.257, 6.144, 8.869], [9.934, 4.07, 8.0], [1.394, 9.049, 10.426], [3.212, 4.379, 7.512], [5.204, 9.372, 4.366], [4.837, 4.896, 1.576], [1.64, 1.091, 2.296], [3.068, 1.411, 5.179], [9.452, 2.478, 2.187], [4.645, 6.252, 4.586], [4.148, 9.938, 1.341], [8.408, 4.95, 0.023], [8.947, 9.965, 3.679], [8.051, 10.496, 6.563], [6.052, 9.834, 9.083], [9.025, 3.045, 5.24], [1.322, 3.62, 10.339], [1.784, 8.774, 3.83], [1.316, 6.857, 6.67], [1.849, 4.25, 4.116], [9.042, 8.5, 8.97], [2.8, 9.784, 7.404]]}}, "run_times": ["r²SCAN response to a field in our DFT code, 4 runs (96 to 101 atoms): 26 to 32 s each on one H100."]}